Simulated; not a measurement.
{"material": "amorphous Si₅₀K₃₀Zn₂₀ oxide", "nominal_atomic_percent": {"K": 12.77, "O": 57.45, "Si": 21.28, "Zn": 8.51}, "how_its_cells_were_made": "The learned potential PET-MAD-S 1.6 cooled 6 melts of about 100 atoms (starting temperature 3600 to 4300 K) at 79 to 94 K/ps, with its pressure corrected to DFT's, to 45% of their starting temperature, and then to 300 K in a few ps. VASP, in r²SCAN+rVV10 without spin, then relaxed each glass's atoms and volume at 0 K. Springs kept the hot anions from pairing. So fast a quench leaves more disorder than a real glass has, and the composition may really crystallise or unmix.", "cell": "Number 2 of 6. One cell's values scatter about the glass's.", "atoms_in_the_cell": {"K": 14, "O": 60, "Si": 22, "Zn": 9}, "structure": {"method": "A learned potential's quench, last relaxed in r²SCAN+rVV10 by our DFT code.", "cubic_cell_side_angstrom": 11.716, "positions_angstrom": {"K": [[9.04, 8.88, 4.03], [8.17, 2.18, 7.37], [10.52, 4.24, 4.89], [0.73, 6.29, 2.82], [2.66, 3.46, 5.68], [9.85, 11.13, 9.73], [5.68, 4.76, 7.63], [1.85, 0.56, 11.59], [3.21, 8.95, 2.16], [6.66, 6.8, 1.1], [11.5, 9.22, 7.48], [9.91, 0.65, 3.85], [6.42, 0.13, 10.1], [0.34, 4.93, 8.23]], "O": [[10.0, 10.3, 1.73], [11.38, 0.28, 7.64], [5.9, 2.94, 10.87], [9.47, 5.75, 7.84], [8.74, 8.95, 6.98], [10.66, 4.76, 1.91], [0.54, 11.69, 2.24], [7.85, 4.52, 0.28], [7.54, 4.15, 5.86], [5.65, 3.81, 1.56], [1.13, 5.5, 5.47], [6.01, 8.35, 10.19], [3.94, 7.75, 11.64], [5.4, 3.01, 3.87], [2.23, 10.11, 4.31], [10.68, 8.36, 9.85], [0.11, 2.76, 3.0], [9.93, 7.31, 0.43], [7.2, 4.91, 3.32], [8.34, 2.21, 10.67], [7.78, 11.29, 7.95], [7.06, 10.36, 5.5], [0.97, 3.59, 0.56], [7.64, 4.43, 9.37], [10.39, 2.37, 0.73], [2.11, 11.58, 6.48], [1.96, 7.31, 7.33], [0.89, 8.03, 5.05], [3.48, 2.75, 0.31], [3.15, 4.98, 7.84], [2.4, 6.73, 9.76], [0.34, 1.47, 5.24], [5.91, 6.2, 5.28], [3.37, 7.05, 5.17], [0.47, 10.0, 0.22], [7.48, 9.38, 1.9], [4.67, 6.57, 2.96], [5.3, 1.2, 1.27], [3.14, 5.23, 0.11], [8.42, 6.89, 9.99], [3.06, 0.89, 4.16], [0.4, 9.11, 2.75], [6.16, 9.17, 7.59], [7.96, 11.59, 0.65], [11.26, 10.31, 5.0], [5.32, 8.68, 4.36], [4.53, 7.21, 8.19], [7.77, 2.31, 2.61], [2.68, 4.1, 2.49], [1.23, 2.08, 7.66], [4.08, 9.51, 9.48], [10.12, 4.84, 10.3], [11.71, 1.39, 10.11], [4.88, 10.18, 0.29], [4.43, 10.81, 5.65], [5.59, 11.17, 3.4], [8.53, 6.5, 4.97], [10.42, 2.77, 8.36], [1.45, 7.17, 0.49], [8.65, 9.36, 11.2]], "Si": [[6.68, 3.42, 2.89], [4.83, 7.12, 4.47], [5.09, 2.62, 0.55], [0.82, 0.85, 6.59], [7.35, 5.4, 4.91], [5.24, 8.56, 8.72], [2.51, 3.94, 0.91], [0.69, 9.48, 4.33], [11.59, 1.71, 8.56], [11.66, 10.33, 1.69], [11.37, 3.35, 1.6], [7.45, 3.57, 10.78], [1.84, 6.88, 5.74], [8.96, 5.47, 9.33], [2.7, 6.7, 11.35], [7.52, 10.0, 7.08], [9.4, 7.96, 10.75], [5.65, 10.23, 4.72], [8.55, 10.1, 0.97], [4.7, 9.02, 10.96], [2.97, 11.3, 5.14], [3.04, 6.48, 8.27]], "Zn": [[9.61, 5.38, 0.49], [6.17, 10.97, 1.54], [8.58, 1.72, 0.95], [0.13, 8.2, 11.38], [8.8, 7.1, 6.76], [4.8, 1.26, 3.27], [4.38, 4.7, 2.96], [1.17, 1.29, 3.48], [10.3, 2.83, 10.49]]}}, "density": {"method": "The volume that VASP's r²SCAN+rVV10 gave after the learned potential's quench.", "known_error": "It was 4% from the measured density (root mean square) in 45 oxide glasses and dense films.", "g_per_cm3": 2.8}, "thermal_conductivity": {"method": "Calculated by the harmonic theory of Allen and Feldman, in r²SCAN+rVV10 without spin, by our plane-wave PAW DFT code. That relaxed the cell's atoms again at its volume, to 0.003 eV/Å, and found its force constants by perturbation theory, at 500 eV and Γ. They were interpolated to 4×4×4 wavevectors, with the long-ranged forces of the Born charges. A mode's diffusivity sums its couplings to the others by the heat flux, and we gave that sum's delta function a Gaussian's standard deviation of 1.1 meV, which is four spacings of the lower half of the modes. The modes have Bose–Einstein statistics, and the structure is frozen at every temperature. Anharmonicity, the long free paths of sound waves, any electrons' heat and a film's interfaces are left out.", "known_error": "It usually reads low, and it failed its check on films. For about 55 bulk oxide glasses at room temperature, it gave a median 0.8 of the measured value, and 0.65 to 1.1 for eight in ten. About a quarter of those were measured as diffusivities, which we multiplied by our own heat capacities. For 19 oxide and nitride films the median was 0.8 too, but that range was 0.5 to 1.6, and it predicted the changes between one laboratory's films no better than assuming none. In–Zn and In–Ga–Zn oxides read 0.45 to 0.75, and no oxide of Hf or Zr could be checked. Other temperatures are nearly unchecked, and the cold values can be much lower still, as Si₃N₄'s was at 100 K.", "at_300_k_w_per_m_k": 0.525, "along_x_y_and_z_at_300_k_w_per_m_k": [0.499, 0.517, 0.56], "by_temperature_w_per_m_k": {"100 K": 0.34, "150 K": 0.417, "200 K": 0.466, "250 K": 0.5, "300 K": 0.525, "400 K": 0.562, "500 K": 0.585, "600 K": 0.601}}, "dielectric_response": {"method": "Perturbation theory in r²SCAN+rVV10 by our DFT code, on a shifted 2×2×2 mesh, with the ions' part from the harmonic modes at Γ. One soft mode can dominate that part in a cell.", "known_error": "These weren't themselves checked against measurements. In 356 oxide cells both constants were a median 2% above those of a method in VASP, whose static constant erred by about 25% against measured oxides. That one was 1.6 to 1.8 times too high for five of nine films with much La or Zr, and only 0.4 to 0.6 of the four highest measured constants, those of Nb₂O₅, SrTa₂O₆, LaLuO₃ and a bismuth borate.", "electronic_dielectric_constant": 2.4, "static_dielectric_constant": 6.72, "mean_born_charges_e": {"K": 1.18, "O": -1.65, "Si": 2.95, "Zn": 1.93}}, "run_times": ["r²SCAN+rVV10 relaxation, perturbation theory with a field and Allen–Feldman sums in our DFT code (105 atoms): 584 s on 16 vCPUs (AMD EPYC)."]}